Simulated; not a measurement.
{"formula": "CsInMo2O8", "space_group": "P-3m1", "property": "electric field gradients and quadrupole couplings", "method": {"name": "r²SCAN", "program": "dft", "known_error": "In our tests on 74 crystals, 83 quadrupole couplings of various elements lay typically 10% from the measured ones, and within 25% four times in five, though small ones can be far off."}, "notes": ["The gradients are for atoms at rest. Vzz is the tensor's principal value of largest size. A coupling is the size of eQVzz/h, for the isotope's tabulated quadrupole moment Q (Stone, IAEA, INDC(NDS)-0833, 2021). A site's number counts its element's sites in the structure's order.", "Spin–orbit coupling is left out, which can move the gradients at and beside In. In our tests it moved some heavy elements' by next to nothing, and Bi's in Bi₂Se₃ by over half.", "The remaining notes are on the crystal's structure and ground state.", "In a wide-gap oxide of Ti, V, Nb, Ta, Mo or W, the gap in r²SCAN is typically 0 to 15% below the measured edge of absorption, by our tests."], "structure": {"cell": {"a": 5.88, "c": 8.112}, "sites": [["Cs", "1a", 0, 0, 0], ["In", "1b", 0, 0, 0.5], ["Mo", "2d", "1/3", "2/3", 0.2744], ["O", "2d", "1/3", "2/3", 0.0622], ["O", "6i", 0.1673, 0.8327, 0.342]], "relaxed_in": "r²SCAN", "starting_structure": "a calculated one from the Open Quantum Materials Database"}, "values": {"sites": {"Cs": {"Vzz_1e21_V_per_m2": -4.67, "asymmetry": 0.0, "isotope": "133Cs", "quadrupole_coupling_size_MHz": 0.387, "highest_NQR_line_MHz": 0.083}, "In": {"Vzz_1e21_V_per_m2": -1.48, "asymmetry": 0.0, "Vzz_axis": "along c", "isotope": "115In", "quadrupole_coupling_size_MHz": 27.6, "highest_NQR_line_MHz": 4.6}, "Mo": {"Vzz_1e21_V_per_m2": 2.05, "asymmetry": 0.0, "isotope": "95Mo", "quadrupole_coupling_size_MHz": 1.09, "highest_NQR_line_MHz": 0.327}, "O1": {"Vzz_1e21_V_per_m2": 0.93, "asymmetry": 0.0, "isotope": "17O", "quadrupole_coupling_size_MHz": 0.575, "highest_NQR_line_MHz": 0.172}, "O2": {"Vzz_1e21_V_per_m2": 4.98, "asymmetry": 0.25, "isotope": "17O", "quadrupole_coupling_size_MHz": 3.08, "highest_NQR_line_MHz": 0.913}}}, "ground_state": {"method": "r²SCAN", "program": "dft", "energy_above_hull_meV_per_atom": 0, "magnetic_order": "none"}, "notes_on_the_results": {"notes": ["By Löwdin's projections, In's p orbital along the axis of Vzz holds 0.40 electrons, and the two across it 0.37 each on average. These counts move charge from anions to cations, so they compare only between sites with like neighbours, and to about 0.03 electron. In our tests an imbalance of under 0.2 electron followed the gradient poorly."]}, "run_times": {"this_property": ["r²SCAN single point with electric field gradients (12 atoms, 240 k-points): 22 s on 4 vCPUs (Intel Xeon).", "r²SCAN single point (12 atoms, 240 k-points): 28 s on 4 vCPUs (Intel Xeon).", "Together these used 3.3 vCPU-minutes."]}}